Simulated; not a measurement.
{"formula": "Tl2Cu2CrSe4", "space_group": "C2/m", "property": "magnetic ground state among collinear orders", "method": {"name": "r²SCAN", "program": "dft", "known_error": "On metals of V to Ni other than oxides and halides in our tests, it told rightly whether a magnet has a net moment or is an antiferromagnet in 82 of 96, made strong magnets' net moments 14% too large on average, and gave moments to 13 of 22 that have no magnetic order. Its competing phases and elements may have used any of our builds. Put on one zero, their energies agreed within 0.13 meV per atom in nine of ten, but about one magnetic run in fifty ended in another state."}, "notes": ["The moments are spins alone, and a site's is that within a sphere whose radius is about 0.4 of its atom's shortest bond.", "A label such as Se1 counts that element's sites, in the structure's order.", "The values with spin–orbit coupling rest on a further run, with no atom moved and the spins started along c. All the others leave it out.", "The polarisation is averaged over about 0.1 eV.", "Moments that are too large can reverse the polarisation's sign, as they do in iron.", "In our tests r²SCAN made most magnetic metals' net moments too large, a few by over half. A weak moment can be several times too large, and even a large one may not be real."], "caution": "Some of these results are doubtful; see the notes after them.", "values": {"magnetic_order": "ferromagnetic", "kind_of_order_is_decided_in_this_method": false, "net_moment_μB_per_formula_unit": 2.74, "magnetisation_T": 0.16, "site_moments_μB": {"Cu": -0.04, "Cr": 2.99, "Se1": -0.06, "Se2": -0.08}, "spin_polarisation_at_fermi_level_percent": 12, "with_spin_orbit": {"sizes_of_spin_moments_μB": {"Cr": 2.99}, "net_spin_moment_μB_per_formula_unit": 2.81}, "without_it_on_the_same_k_points": {"sizes_of_spin_moments_μB": {"Cr": 2.99}, "net_spin_moment_μB_per_formula_unit": 2.8}, "list_of_orders": [{"order": "spins opposed in none of the Cr–Cr pairs at 3.82 Å, all at 7.49 Å and all at 7.71 Å", "energy_meV_per_magnetic_atom": -1.7}, {"order": "spins opposed in none of the Cr–Cr pairs at 3.82 Å, all at 7.49 Å and half at 7.71 Å", "energy_meV_per_magnetic_atom": -1.6}, {"order": "spins opposed in none of the Cr–Cr pairs at 3.82 Å, all at 7.49 Å and none at 7.71 Å", "energy_meV_per_magnetic_atom": -1.4}, {"order": "spins opposed in none of the Cr–Cr pairs at 3.82 Å, half at 7.49 Å and none at 7.71 Å", "energy_meV_per_magnetic_atom": -1.3}, {"order": "parallel spins", "energy_meV_per_magnetic_atom": 0}, {"order": "spins opposed in all of the Cr–Cr pairs at 3.82 Å, half at 7.49 Å and none at 7.71 Å", "energy_meV_per_magnetic_atom": 28}]}, "structure": {"cell": {"a": 14.482, "b": 3.82, "c": 7.709, "beta": 109.63}, "sites": [["Tl", "4i", 0.1312, 0, 0.559], ["Cu", "4i", 0.311, 0, 0.0129], ["Cr", "2a", 0, 0, 0], ["Se", "4i", 0.1894, 0, 0.1777], ["Se", "4i", 0.4816, 0, 0.2126]], "relaxed_in": "r²SCAN", "starting_structure": "a calculated one from the Alexandria database"}, "ground_state": {"method": "r²SCAN", "program": "dft", "energy_above_hull_meV_per_atom": 21}, "notes_on_the_results": {"notes": ["By their coarse meshes of k-points, the list's energies can be several meV off.", "The magnetic order is undecided, since the lowest states are too close to rank with confidence. One of them has opposed spins and no net moment, and the values are for another.", "This is the lowest state found from ten collinear starts. The list's distances and energies, per Cr, are from rougher runs with fewer k-points, on the structure relaxed from parallel spins. With the two compared states relaxed and with the full k-points, the best other state lies 1.8 meV per Cr higher. The list leaves out further states, from +0.2 up."]}}